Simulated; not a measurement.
{"formula": "YFe4Al8", "space_group": "I4/mmm", "property": "electric field gradients and quadrupole couplings", "method": {"name": "r²SCAN", "program": "dft", "known_error": "In our tests on 74 crystals, none a known magnet or with a U, 83 quadrupole couplings lay typically 10% from the measured ones, but small ones can be far off, and in four salts with nearly degenerate d orbitals Fe's Mössbauer splittings were mostly 1.6 to 3 times too large."}, "notes": ["The gradients are for atoms at rest. Vzz is the tensor's principal value of largest size. A coupling is the size of eQVzz/h, for the isotope's tabulated quadrupole moment Q (Stone, IAEA, INDC(NDS)-0833, 2021). A site's number counts its element's sites in the structure's order.", "The gradients are those of the magnetic state, whose order, uneven filling of the orbitals or slight distortion can give a site a gradient or an asymmetry that the structure's symmetry forbids. Where it makes a site's atoms differ, the largest is given. An NQR line leaves out the hyperfine field of that order, which would split it.", "The remaining notes are on the crystal's structure and ground state.", "r²SCAN can give a metal moments that are too large, or that the real one lacks, and can choose the wrong order."], "caution": "Some of these results are doubtful; see the notes after them.", "structure": {"cell": {"a": 8.719, "c": 4.997}, "sites": [["Y", "2a", 0, 0, 0], ["Fe", "8f", 0.25, 0.25, 0.25], ["Al", "8i", 0.3416, 0, 0], ["Al", "8j", 0.2775, 0.5, 0]], "relaxed_in": "r²SCAN", "starting_structure": "a calculated one from the Materials Project"}, "values": {"sites": {"Y": {"Vzz_1e21_V_per_m2": 4.04, "asymmetry": 0.0}, "Fe": {"Vzz_1e21_V_per_m2": -2.23, "asymmetry": 0.18}, "Al1": {"Vzz_1e21_V_per_m2": -2.19, "asymmetry": 0.6, "Vzz_axis": "at right angles to c", "isotope": "27Al", "quadrupole_coupling_size_MHz": 7.76, "highest_NQR_line_MHz": 2.19}, "Al2": {"Vzz_1e21_V_per_m2": 2.94, "asymmetry": 0.85, "Vzz_axis": "at right angles to c", "isotope": "27Al", "quadrupole_coupling_size_MHz": 10.4, "highest_NQR_line_MHz": 2.82}}}, "ground_state": {"method": "r²SCAN", "program": "dft", "energy_above_hull_meV_per_atom": 0, "magnetic_order": "ferromagnetic"}, "notes_on_the_results": {"notes": ["By Löwdin's projections, Al1's p orbital along the axis of Vzz holds 0.87 electrons, and the two across it 0.72 each on average; Al2's p orbital along the axis of Vzz holds 0.68 electrons, and the two across it 0.85 each on average. These counts move charge from anions to cations, so they compare only between sites with like neighbours, and to about 0.03 electron. So small an imbalance says little about the gradient.", "At Y and Fe, a coarser mesh of k-points may change the gradient by up to a quarter, or by 0.04 × 10²¹ V/m² where it is small.", "Where the asymmetry is near 1, Vzz's sign and axis say little."]}, "run_times": {"this_property": ["r²SCAN single point with electric field gradients, 2 runs (13 atoms, spin-polarised): 8 s (500 k-points) and 13 s (1,215 k-points) on 16 vCPUs (AMD EPYC).", "r²SCAN single point (13 atoms, 500 k-points, spin-polarised): 20 s on 16 vCPUs (AMD EPYC).", "Together these used 11 vCPU-minutes."]}}